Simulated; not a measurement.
{"formula": "LaZnSn", "space_group": "P6_3/mmc", "property": "optical response and colour of a metal", "method": {"name": "r²SCAN", "program": "dft", "known_error": "In our tests on 21 metals, its reflectance near 633 nm missed the measured one by 4 percentage points in the median, but by 19 to 28 in copper, TiN and AuAl₂, and in an earlier test by 38 in VN."}, "notes": ["The spectrum is that of independent particles, without local fields or spin–orbit coupling. The free electrons' damping isn't calculated, but taken as 0.1 eV. The transitions between bands are smeared by 0.1 eV, and their lifetimes, which would smooth peaks and dips, are left out.", "A reflectance is a flat surface's at normal incidence, and the colour is that of its mirror reflection in daylight. They and ε are means over polarisations. The film is free-standing and has that mean ε, and the sunlight is AM1.5G. The sphere is far smaller than the wavelength, and a value for a range is a mean over photon energy.", "r²SCAN misplaces the f levels of La, so the transitions from or to them are unreliable.", "The lowest plasmon is taken as the first energy at which ε₁ rises through zero with an ε₂ under 2, or under 5 if that zero is sharp. The strongest peak of energy loss can lie far higher. Over 8 eV ε₁ often grazes zero, so the plasmon can be many eV wide, and another zero could have counted. Its energy hasn't been tested against measurement."], "values": {"unscreened_plasma_energy_of_free_electrons_eV": 1.55, "least_unscreened_plasma_energy_over_polarisations_eV": 1.22, "polarisation_of_plasmon_and_onset": "across c", "lowest_plasmon_eV": 12.68, "interband_onset_eV": 0.53, "reflectance_percent": {"450 nm": 48, "550 nm": 51, "633 nm": 54, "650 nm": 54}, "permittivity_at_633_nm": {"ε1": 3.2, "ε2": 23}, "interband_ε2": {"0.5 eV": 0.66, "0.75 eV": 8.1, "1 eV": 28, "1.25 eV": 31, "1.5 eV": 31, "2 eV": 22, "3 eV": 16, "5 eV": 9.8}, "colour_CIELAB": {"L*": 77, "a*": 1, "b*": 3, "C*": 3}, "sunlight_absorbed_by_an_opaque_piece_percent": 47, "daylight_through_a_10_nm_film_percent": 23, "width_of_hyperbolic_range_eV": 0.0, "absorption_of_a_small_sphere_in_water_um2_per_um3": {"400 to 700 nm": 14, "700 to 1350 nm": 3.3}, "mean_interband_ε2_from_800_to_2500_nm": 21}, "structure": {"cell": {"a": 4.581, "c": 17.359}, "sites": [["La", "2a", 0, 0, 0], ["La", "2b", 0, 0, 0.25], ["Zn", "4f", "1/3", "2/3", 0.1557], ["Sn", "4f", "1/3", "2/3", 0.617]], "relaxed_in": "r²SCAN", "starting_structure": "a calculated one from the Materials Project"}, "ground_state": {"method": "r²SCAN", "program": "dft", "energy_above_hull_meV_per_atom": 0, "magnetic_order": "none"}, "notes_on_the_results": {"notes": ["The free electrons' plasma energy is 1.55 eV (1.7 across c and 1.2 along c). The plasmon is given for light polarised across c, where the crystal conducts best. That polarisation's ε₁ first rises through zero at 0.29 eV, but with an ε₂ of 10 that is too damped to count as a plasmon. The lowest zero that is sharp, or has little loss, is the plasmon at 12.68 eV.", "Up to 8 eV, the mean ε₂ of the transitions between bands has a local peak of 31 at 1.4 eV. For light polarised across c, the ε₂ of the transitions between bands first reaches 1 at 0.53 eV. A clear window, in which it stays under 1 just above the plasmon, is looked for only where the plasmon lies under 5 eV.", "The absorption of a small sphere of it in water has no strong, clear peak between 0.5 and 5 eV, but rises to 56 μm² per μm³ by 5 eV. The sphere's plasmon needs ε₁ near −3.5 and a small ε₂.", "From 2.90 eV to 3.92 eV, ε₁ is negative for one polarisation and positive for another, and that is the widest of several such stretches. But to count as hyperbolic it has to be larger in size than ε₂ in both, and no such range is 0.05 eV wide. Within that stretch it comes nearest at 3.18 eV, where ε is −3.0 + 15i across c and 2.0 + 10i along c."]}, "run_times": {"this_property": ["r²SCAN single point with independent-particle optics (12 atoms, 300 k-points, 135 empty bands): 60 min on 4 vCPUs (AMD EPYC)."]}}